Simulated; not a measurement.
{"material": "amorphous SiO₂/largely crystalline HfO₂ with an oxide layer of 75% Ta and 25% Mg", "family": "dipole layers between amorphous silica and largely crystalline hafnia", "design": {"dopant": "Mg", "codopant": "Ta", "share": 75}, "added_cations_1e14_per_cm2": {"Mg": 1.81, "Ta": 5.44}, "method": "Learned potentials made this structure. NEP89 quenched the two films, and PET-MAD relaxed them, and then, with every mass set to 25 u, melted the middle of the stack at 5000 K, held it at 3200 K for 4.5 ps, cooled it to 1400 K in 9 ps and then to 100 K, and relaxed it. r²SCAN at 500 eV (PAW, Γ point, dipole correction) then relaxed it for up to 12 steps, towards 0.12 eV/Å. Atoms tagged 0 stayed where the potentials put them, and those tagged 2 moved as one body. The undoped stacks' and crystalline oxides' values were calculated beforehand in the DFT code, with the same PAW files. A threshold shift is the vacuum step of a blank, which is the same stack with a layer of HfO₂, less this stack's.", "check_against_measurements": "This method missed its check: for six elements, differences between mean shifts were 0.32 V off, where 0.25 was allowed and predicting no change gives 0.44. That supports a large change's direction, and not its size. The other quantities are unchecked.", "limits": "There is no silicon channel, gate metal or fixed charge, and the layer was put at the interface by hand. The potentials have no explicit long-range electrostatics. PET-MAD's energies favour large dipoles more than r²SCAN's do, so it probably exaggerates differences between layers. The slab's free faces can set its gap. The melt's height is fixed by an assumed volume for each oxide, which the added thickness mostly repeats.", "note": "This is one small glass. Its step scatters from glass to glass by 0.6 to 1.2 V, depending on the layer, so only the mean of many is a prediction. A state's shares are as the DFT code divides it among the atoms, and another division would give other shares.", "zero_of_the_shifts": "The blank only adds HfO₂ to HfO₂, which should shift nothing, yet its vacuum step lies 0.26 ± 0.05 V from that of the stack with no layer, for an unknown cause. So the zero of these shifts is unsure by about that much, and those from the blank were mostly more negative than the measured ones. This layer's mean shift is negative from the blank and positive from the stack with no layer, so the calculation doesn't show which way it moves a threshold.", "threshold_shift_of_all_cells_V": {"mean": -0.148, "standard_error": 0.067, "cells": 127, "mean_from_the_stack_with_no_layer": 0.116}, "r2SCAN": {"vacuum_step_hafnia_less_silica_eV": -2.415, "slab_gap_eV": 3.074, "highest_filled_state_shares": {"O": 0.95, "Si": 0.04, "Hf": 0.0, "Ta": 0.0, "Mg": 0.01}, "lowest_empty_state_shares": {"O": 0.34, "Si": 0.0, "Hf": 0.08, "Ta": 0.58, "Mg": 0.0}, "threshold_shift_V": 1.446, "largest_force_left_eV_per_angstrom": 0.105, "dopants": {"Mg": {"effective_coordination_number": 4.75, "oxygen_bond_angstrom": 2.012, "share_of_its_oxygens_on_Si": 0.4, "share_of_its_oxygens_on_Hf": 0.5}, "Ta": {"effective_coordination_number": 4.79, "oxygen_bond_angstrom": 1.926, "share_of_its_oxygens_on_Si": 0.25, "share_of_its_oxygens_on_Hf": 0.46}}, "Si_O_Si_bridges": 44, "oxygens_on_one_Si": 9, "O_O_bonds": 0}, "structure_from_the_learned_potentials": {"cell_angstrom": [10.5, 10.5, 30.0], "elements": "O O O Si O O Si O O Si Si Si O O Si Si O Si O Si O Si Si Si O O Si O Si O O O Si Si O O Si O O Si O O Si O O O O O O O O O O Si O Si Si O O Si O O O O O O O O Si O O O O Hf Hf O O O O O O O O Hf Hf O O Hf O O O Hf O O O O Hf Hf O O O O Hf O Hf O O O Hf O Hf Hf O O O O O Hf Hf Hf O O O Hf Hf O O Hf O Hf O O O Hf O Hf O O O O Hf O Hf O Ta O O O O Ta O O Ta O Ta Mg O O O O O O Mg Ta O O Ta O O", "tags": "0110111100111100010000100000110111010111101111010000110011100111100010102121122122212112121111111122221112222122121112211221221112222211211222111111111111111111111111111", "positions_angstrom": [[9.99, 1.163, 5.645], [7.096, 1.063, 11.449], [3.809, 4.634, 16.015], [6.334, 0.602, 7.435], [10.351, 8.211, 9.539], [10.172, 4.38, 12.373], [10.05, 2.76, 12.292], [0.739, 9.155, 11.641], [8.33, 4.993, 8.138], [7.31, 4.896, 9.402], [10.402, 1.416, 9.48], [4.729, 8.637, 10.247], [8.477, 9.153, 11.112], [0.043, 2.419, 10.795], [10.016, 8.405, 8.026], [2.273, 7.023, 7.255], [2.165, 5.665, 6.357], [9.749, 5.305, 11.086], [5.89, 4.426, 8.721], [10.462, 2.546, 6.434], [2.137, 4.033, 8.426], [7.879, 7.685, 6.212], [2.417, 1.85, 13.039], [8.198, 4.75, 6.521], [9.816, 9.944, 7.525], [5.176, 10.099, 6.883], [4.969, 8.501, 7.105], [7.59, 0.715, 6.416], [7.45, 1.096, 13.046], [6.71, 6.17, 10.219], [8.616, 7.689, 7.649], [3.249, 3.064, 12.444], [3.518, 4.641, 12.17], [9.919, 8.368, 11.059], [2.608, 6.528, 8.78], [8.433, 4.461, 10.542], [9.007, 10.452, 6.2], [5.092, 4.892, 11.976], [2.712, 4.956, 10.841], [7.571, 10.448, 10.328], [2.456, 0.566, 12.105], [3.49, 7.952, 6.66], [5.804, 6.328, 11.586], [9.627, 6.859, 11.617], [9.037, 0.672, 9.815], [6.53, 4.525, 16.497], [8.546, 9.016, 5.448], [0.788, 2.165, 13.33], [6.987, 0.029, 8.8], [0.841, 7.789, 7.304], [8.214, 6.169, 5.678], [1.482, 3.083, 6.074], [4.552, 7.298, 11.14], [5.002, 4.816, 17.047], [6.249, 7.796, 6.367], [5.566, 3.624, 7.322], [1.928, 5.231, 9.501], [6.621, 6.937, 12.785], [1.211, 0.433, 9.692], [2.477, 4.132, 6.842], [10.492, 2.224, 8.017], [8.733, 2.174, 13.026], [6.052, 9.398, 10.858], [3.26, 9.392, 10.352], [6.112, 1.589, 13.998], [5.664, 2.043, 7.635], [4.088, 3.887, 6.694], [4.992, 8.235, 8.694], [1.909, 10.09, 10.908], [6.736, 4.058, 6.274], [0.359, 5.359, 9.895], [9.41, 3.754, 6.091], [3.583, 0.424, 22.538], [9.181, 0.471, 20.387], [2.17, 5.681, 23.023], [4.804, 5.583, 20.618], [5.46, 7.933, 19.954], [8.791, 2.182, 24.503], [8.793, 9.178, 24.504], [7.654, 2.055, 20.617], [1.055, 0.431, 22.738], [6.306, 3.932, 22.738], [0.733, 9.182, 24.55], [4.249, 8.245, 16.94], [10.087, 0.43, 24.13], [2.626, 0.41, 18.945], [1.072, 2.222, 17.082], [2.171, 9.181, 23.023], [9.001, 8.628, 16.452], [8.792, 5.682, 24.505], [9.847, 4.135, 18.504], [6.762, 9.185, 18.982], [10.381, 9.198, 20.617], [2.486, 2.144, 20.937], [7.638, 5.754, 20.994], [4.943, 2.395, 20.432], [6.362, 6.014, 19.447], [6.215, 2.235, 18.76], [8.834, 7.425, 22.546], [3.541, 9.179, 24.496], [8.835, 0.426, 22.547], [0.732, 2.182, 24.551], [1.374, 9.283, 19.145], [4.89, 3.928, 18.453], [8.922, 3.83, 20.403], [6.307, 0.433, 22.738], [3.582, 3.928, 22.54], [1.054, 3.931, 22.735], [4.834, 7.431, 24.125], [9.918, 0.753, 15.536], [7.423, 9.182, 23.031], [2.169, 2.182, 23.023], [0.093, 0.372, 18.744], [5.98, 2.181, 24.551], [10.197, 2.253, 20.457], [10.112, 5.571, 20.616], [8.291, 10.425, 18.491], [4.834, 0.43, 24.123], [10.087, 3.93, 24.129], [0.927, 5.364, 19.035], [5.543, 0.299, 19.301], [1.056, 7.43, 22.737], [6.308, 7.432, 22.74], [3.622, 3.903, 20.356], [4.834, 3.931, 24.124], [5.981, 5.68, 24.552], [0.715, 6.918, 14.976], [3.652, 7.351, 20.457], [2.683, 9.168, 20.888], [7.421, 2.182, 23.03], [3.54, 2.179, 24.494], [3.541, 5.682, 24.495], [0.734, 5.68, 24.55], [10.087, 7.43, 24.129], [7.801, 9.255, 20.884], [9.216, 7.442, 20.47], [3.584, 7.427, 22.538], [6.088, 8.755, 17.228], [1.424, 5.974, 17.15], [8.832, 3.929, 22.547], [7.422, 5.682, 23.032], [5.981, 9.183, 24.551], [3.834, 0.638, 20.462], [2.291, 5.799, 20.699], [4.761, 1.145, 15.267], [0.844, 9.14, 17.074], [1.378, 4.079, 15.047], [3.477, 7.238, 15.499], [3.004, 8.037, 18.589], [8.314, 4.098, 17.113], [9.292, 3.458, 15.637], [7.879, 2.303, 17.575], [2.354, 5.735, 15.167], [7.355, 4.24, 19.02], [0.407, 2.536, 15.475], [7.114, 8.714, 12.571], [5.069, 6.334, 17.682], [4.374, 9.914, 15.642], [2.911, 5.535, 13.381], [2.167, 3.824, 19.011], [7.735, 10.16, 13.631], [7.856, 7.36, 18.984], [1.26, 2.036, 19.068], [10.411, 7.223, 16.62], [3.016, 1.617, 14.551], [5.23, 1.802, 16.903], [9.708, 10.237, 17.042], [0.156, 7.39, 18.826], [9.07, 5.936, 16.76]]}, "structure_after_r2SCAN": {"cell_angstrom": [10.5, 10.5, 30.0], "elements": "O O O Si O O Si O O Si Si Si O O Si Si O Si O Si O Si Si Si O O Si O Si O O O Si Si O O Si O O Si O O Si O O O O O O O O O O Si O Si Si O O Si O O O O O O O O Si O O O O Hf Hf O O O O O O O O Hf Hf O O Hf O O O Hf O O O O Hf Hf O O O O Hf O Hf O O O Hf O Hf Hf O O O O O Hf Hf Hf O O O Hf Hf O O Hf O Hf O O O Hf O Hf O O O O Hf O Hf O Ta O O O O Ta O O Ta O Ta Mg O O O O O O Mg Ta O O Ta O O", "tags": "0110111100111100010000100000110111010111101111010000110011100111100010102121122122212112121111111122221112222122121112211221221112222211211222111111111111111111111111111", "positions_angstrom": [[9.99, 1.163, 5.645], [7.152, 1.108, 11.44], [4.583, 4.814, 15.833], [6.334, 0.602, 7.435], [10.357, 8.247, 9.542], [10.186, 4.447, 12.366], [10.196, 2.833, 12.267], [0.733, 9.192, 11.649], [8.33, 4.993, 8.138], [7.31, 4.896, 9.402], [10.435, 1.441, 9.473], [4.738, 8.641, 10.239], [8.473, 9.193, 11.096], [0.118, 2.476, 10.754], [10.016, 8.405, 8.026], [2.273, 7.023, 7.255], [2.165, 5.665, 6.357], [9.739, 5.346, 11.078], [5.89, 4.426, 8.721], [10.462, 2.546, 6.434], [2.137, 4.033, 8.426], [7.879, 7.685, 6.212], [2.631, 1.906, 12.871], [8.198, 4.75, 6.521], [9.816, 9.944, 7.525], [5.176, 10.099, 6.883], [4.969, 8.501, 7.105], [7.59, 0.715, 6.416], [7.602, 1.144, 13.006], [6.832, 6.297, 10.082], [8.616, 7.689, 7.649], [3.6, 3.001, 12.257], [3.798, 4.595, 11.974], [9.914, 8.404, 11.055], [2.608, 6.528, 8.78], [8.416, 4.481, 10.567], [9.007, 10.452, 6.2], [5.347, 4.845, 11.662], [2.75, 4.92, 10.832], [7.606, 10.491, 10.309], [2.533, 0.549, 12.073], [3.49, 7.952, 6.66], [5.949, 6.372, 11.462], [9.626, 6.898, 11.612], [9.062, 0.716, 9.809], [7.319, 4.72, 16.31], [8.546, 9.016, 5.448], [1.078, 2.418, 13.179], [6.987, 0.029, 8.8], [0.841, 7.789, 7.304], [8.214, 6.169, 5.678], [1.482, 3.083, 6.074], [4.624, 7.278, 11.108], [5.796, 5.055, 16.836], [6.249, 7.796, 6.367], [5.566, 3.624, 7.322], [1.939, 5.23, 9.5], [6.718, 6.948, 12.706], [1.232, 0.44, 9.692], [2.477, 4.132, 6.842], [10.492, 2.224, 8.017], [8.937, 2.131, 12.992], [6.021, 9.448, 10.873], [3.239, 9.33, 10.345], [6.301, 1.777, 13.941], [5.664, 2.043, 7.635], [4.088, 3.887, 6.694], [4.992, 8.235, 8.694], [1.919, 10.077, 10.892], [6.736, 4.058, 6.274], [0.377, 5.379, 9.912], [9.41, 3.754, 6.091], [4.371, 0.659, 22.36], [9.933, 0.672, 20.229], [2.958, 5.915, 22.845], [5.582, 5.815, 20.443], [6.235, 8.148, 19.76], [9.579, 2.417, 24.324], [9.581, 9.413, 24.326], [8.428, 2.288, 20.487], [1.843, 0.666, 22.56], [7.094, 4.167, 22.56], [1.521, 9.416, 24.372], [4.945, 8.446, 16.755], [10.875, 0.665, 23.952], [3.411, 0.603, 18.784], [1.86, 2.237, 16.978], [2.959, 9.415, 22.845], [9.768, 8.859, 16.314], [9.58, 5.917, 24.327], [10.646, 4.294, 18.312], [7.513, 9.398, 18.759], [11.147, 9.389, 20.482], [3.264, 2.376, 20.755], [8.401, 6.014, 20.805], [5.701, 2.644, 20.241], [7.131, 6.202, 19.241], [6.947, 2.47, 18.571], [9.622, 7.66, 22.367], [4.329, 9.413, 24.318], [9.623, 0.661, 22.369], [1.52, 2.416, 24.373], [2.135, 9.487, 19.008], [5.699, 4.243, 18.295], [9.704, 4.031, 20.222], [7.095, 0.668, 22.559], [4.37, 4.163, 22.362], [1.842, 4.165, 22.557], [5.622, 7.665, 23.946], [10.609, 0.957, 15.375], [8.211, 9.416, 22.852], [2.957, 2.416, 22.844], [0.862, 0.571, 18.644], [6.768, 2.416, 24.373], [10.968, 2.464, 20.305], [10.878, 5.779, 20.422], [9.063, 10.626, 18.332], [5.622, 0.664, 23.945], [10.875, 4.165, 23.951], [1.689, 5.572, 18.844], [6.343, 0.532, 19.18], [1.844, 7.665, 22.559], [7.096, 7.667, 22.561], [4.39, 4.15, 20.166], [5.622, 4.165, 23.946], [6.769, 5.915, 24.374], [1.47, 7.149, 14.826], [4.442, 7.576, 20.286], [3.46, 9.394, 20.726], [8.209, 2.417, 22.851], [4.328, 2.414, 24.315], [4.329, 5.917, 24.316], [1.522, 5.914, 24.371], [10.875, 7.665, 23.951], [8.559, 9.471, 20.702], [9.954, 7.651, 20.279], [4.372, 7.661, 22.36], [6.738, 9.09, 17.021], [2.241, 6.268, 17.003], [9.62, 4.164, 22.369], [8.21, 5.916, 22.853], [6.769, 9.418, 24.373], [4.616, 0.864, 20.286], [3.067, 6.021, 20.512], [5.022, 1.47, 15.264], [1.622, 9.363, 16.93], [2.053, 4.312, 15.137], [4.265, 7.43, 15.261], [3.758, 8.23, 18.433], [9.11, 4.261, 16.91], [10.066, 3.572, 15.48], [8.611, 2.481, 17.428], [3.08, 5.956, 15.04], [8.159, 4.451, 18.849], [1.251, 2.66, 15.364], [7.092, 8.777, 12.558], [5.862, 6.584, 17.447], [4.762, 10.227, 15.614], [3.418, 5.515, 13.257], [2.942, 4.042, 18.812], [7.776, 10.209, 13.627], [8.597, 7.584, 18.773], [2.048, 2.236, 18.955], [11.149, 7.458, 16.467], [3.132, 1.775, 14.468], [5.756, 2.065, 16.83], [10.491, 10.473, 16.903], [0.893, 7.605, 18.656], [9.872, 6.119, 16.626]]}, "run_times": ["melt and quench of 2 cells with the learned potential PET-MAD, 64 runs (169 atoms): 2,224 to 4,476 s each on 4 vCPUs (AMD EPYC, Intel Xeon).", "r²SCAN relaxation, 128 runs (169 atoms): 119 to 1,225 s each on 16 vCPUs (AMD EPYC, Intel Xeon).", "HSE06 single point, 4 runs (169 atoms): 440 to 830 s each on 16 vCPUs (AMD EPYC, Intel Xeon)."]}